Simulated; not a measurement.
{"formula": "C14H15ClN2", "space_group": "P2_1", "property": "spin–orbit splittings at the band edges", "method": {"name": "r²SCAN with spin–orbit coupling", "program": "dft", "known_error": "In our tests on 11 semiconductors with no atom heavier than tellurium, r²SCAN's split-off energies were typically 5% under the measured ones (in Carrier and Wei, arXiv:cond-mat/0403409), while its gaps are usually too narrow, and its spin splittings have had only one test against measurement (Sakano et al., arXiv:1205.3005)."}, "notes": ["The bands, and so the gap, were made self-consistent with spin–orbit coupling, with no atom moved.", "Coordinates of k are in the reciprocal axes of the conventional cell.", "The remaining notes are on the crystal's structure and ground state.", "In a crystal of molecules, the gap in r²SCAN+rVV10 was typically 35 to 45% narrower than by G₀W₀ in our tests."], "values": {"r²SCAN_gap_without_the_coupling_eV": 3.52, "r²SCAN_gap_with_the_coupling_eV": 3.52, "valence_top_at": "zone-boundary point k = (0.5, 0, −0.5)", "conduction_bottom_at": "near k = (0, 0.33, 0)", "valence_spin_splitting_meV": 0, "valence_spin_splitting_coefficient_α_eV_Å": "under 0.05", "conduction_spin_splitting_meV": 0}, "structure": {"cell": {"a": 7.093, "b": 6.854, "c": 12.884, "beta": 96.84}, "sites": [["C", "2a", 0.0204, 0, 0.2289], ["C", "2a", 0.0236, 0.7803, 0.8852], ["C", "2a", 0.0703, 0.189, 0.2015], ["C", "2a", 0.0916, 0.1872, 0.442], ["C", "2a", 0.1237, 0.3979, 0.83], ["C", "2a", 0.1702, 0.6779, 0.9432], ["C", "2a", 0.2192, 0.1117, 0.3693], ["C", "2a", 0.2199, 0.4897, 0.9172], ["C", "2a", 0.2296, 0.4717, 0.3087], ["C", "2a", 0.237, 0.2574, 0.2771], ["C", "2a", 0.4039, 0.5312, 0.3832], ["C", "2a", 0.4003, 0.7806, 0.6978], ["C", "2a", 0.4241, 0.2144, 0.2311], ["C", "2a", 0.4149, 0.9943, 0.667], ["H", "2a", 0.0122, 0.4268, 0.0922], ["H", "2a", 0.0834, 0.8401, 0.3655], ["H", "2a", 0.0987, 0.5004, 0.3433], ["H", "2a", 0.1618, 0.251, 0.8092], ["H", "2a", 0.2244, 0.5608, 0.2378], ["H", "2a", 0.2747, 0.7565, 0.7375], ["H", "2a", 0.2889, 0.037, 0.6146], ["H", "2a", 0.3349, 0.4157, 0.9641], ["H", "2a", 0.3563, 0.0807, 0.4144], ["H", "2a", 0.3797, 0.6909, 0.6269], ["H", "2a", 0.3922, 0.685, 0.4041], ["H", "2a", 0.417, 0.2915, 0.1561], ["H", "2a", 0.4077, 0.4479, 0.4563], ["H", "2a", 0.4322, 0.0586, 0.2137], ["H", "2a", 0.4187, 0.086, 0.7371], ["N", "2a", -0.0135, 0.2382, 0.4982], ["N", "2a", 0.1369, 0.937, 0.317], ["Cl", "2a", 0.2971, 0.7911, 0.051]], "relaxed_in": "r²SCAN+rVV10", "starting_structure": "a measured one from the Crystallography Open Database"}, "ground_state": {"method": "r²SCAN+rVV10", "program": "dft", "energy_above_hull_meV_per_atom": 207, "magnetic_order": "none"}, "notes_on_the_results": {"notes": ["Without the coupling, neither edge is a threefold level that lies clear of the other bands, so no split-off energy is given.", "Spins at the valence edge: the band's two branches lie within 1 meV of each other. Near the zone-boundary point k = (0.5, 0, −0.5) they have no splitting that is linear in k, or one with a coefficient under 0.05 eV Å.", "Spins at the conduction edge: the band's two branches lie within 1 meV of each other. The edge lies 0.153 Å⁻¹ from the zone-boundary point k = (0, 0.5, 0), where time reversal makes them meet, and 44 meV lower than the band there. That is more than the splitting, so the edge has been moved by something else, and no linear coefficient describes it.", "The remaining notes are on the crystal's structure and ground state.", "Its volume ends 6% smaller than in the measured structure from which it began. The calculation leaves out thermal and zero-point expansion."]}, "run_times": {"this_property": ["r²SCAN single point, 2 runs (64 atoms): 16 s (18 k-points) and 47 s (72 k-points) on 16 vCPUs (Intel Xeon).", "r²SCAN single point with band energies, 3 runs (64 atoms, 18 k-points): from 35 s (bands at 10 k-points) to 60 s (bands at 54 k-points) on 16 vCPUs (Intel Xeon), summing to 2.4 min.", "r²SCAN+SOC single point with band energies (64 atoms, 18 k-points, with a search for the band edges over many further k-points): 5.0 min on 16 vCPUs (Intel Xeon).", "Together these used 2.3 vCPU-hours."]}}